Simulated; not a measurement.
{"formula": "Tl2S3", "space_group": "Cmc2_1", "property": "orbital make-up of the electronic states", "method": {"name": "r²SCAN+rVV10, with Löwdin's projections of the states", "program": "our DFT code", "known_error": "In our tests on 61 crystals, our DFT code and VASP agreed within 0.05 eV on a centre and 1 point on a share nine times in ten, but another choice of orbitals often changes a share by 10 to 60% of itself, and typically moves a centre by 0.1 eV, or by 0.3 for an early metal's d and 0.7 for a metal's p."}, "notes": ["Our DFT code projects the states on free atoms' orbitals, made orthogonal by Löwdin's method, and our own script averages over energy, so counts and shares are approximate.", "A shell's centre is the mean energy of the middle 80% of its filled states, over all its element's atoms, and its marks are the means around their 10% and 90% points. Its count includes its share of the bonds, so a formally empty shell has one too.", "Energies are from the valence-band top, and states are counted down to −17 eV. A shell may have gaps between its marks, so its centre is a mean and needn't be a level. Weight in a distant band can pull a mark far out, and the centre too.", "The shares of the highest filled and the lowest empty state are means over any states that are degenerate with them. Those within 0.3 eV can differ, since a flatter band nearby can outweigh that state.", "The rest of the states lies in shells that aren't named, such as most elements' outer s, or in no orbital, as between the atoms.", "These states are calculated without spin–orbit coupling, which would split Tl 6p.", "The remaining notes are on the crystal's structure and ground state.", "Without spin–orbit coupling, a narrow gap in r²SCAN+rVV10 of a compound of Sb, Te, Hg or Tl can be too wide as well as too narrow."], "structure": {"cell": {"a": 6.942, "b": 10.314, "c": 7.269}, "sites": [["Tl", "4a", 0, 0.0722, 0], ["Tl", "4a", 0, 0.4074, 0.1892], ["S", "4a", 0, 0.2806, 0.6382], ["S", "8b", 0.2357, 0.3176, 0.8079]], "relaxed_in": "r²SCAN+rVV10", "starting_structure": "a calculated one, made by putting other elements into a structure from the Materials Project or the Crystallography Open Database and relaxing it with the learned potential PET-OMat"}, "values": {"filled_shells": {"Tl 6s": {"electrons_per_atom": 1.9, "centre_eV": -4.82, "lower_mark_eV": -6.8, "upper_mark_eV": -1.6}, "Tl 6p": {"electrons_per_atom": 0.9, "centre_eV": null, "lower_mark_eV": null, "upper_mark_eV": -1.1}, "S 3p": {"electrons_per_atom": 4.3, "centre_eV": -3.52, "lower_mark_eV": -8.2, "upper_mark_eV": -0.8}}, "shares_within_0.3_eV_of_the_valence_band_top_percent": {"S 3p": 83, "Tl 6s": 8, "Tl 6p": 6, "the rest": 4}, "shares_within_0.3_eV_of_the_conduction_band_bottom_percent": {"Tl 6p": 42, "S 3p": 36, "Tl 6s": 1, "the rest": 21}, "shares_of_the_highest_filled_state_percent": {"S 3p": 81, "Tl 6s": 8, "Tl 6p": 6, "the rest": 5}, "shares_of_the_lowest_empty_state_percent": {"Tl 6p": 69, "S 3p": 13, "the rest": 18}}, "ground_state": {"method": "r²SCAN+rVV10", "program": "our DFT code", "energy_above_hull_meV_per_atom": 14, "magnetic_order": "none"}, "notes_on_the_results": {"notes": ["Part of Tl 6p lies far down, among the s bands, which pull its lower mark down to −14.1 eV, and can pull its centre too, which comes out at −4.80 eV, so neither is given as a value."]}, "run_times": {"this_property": ["Our DFT code, r²SCAN+rVV10 single point with density of states (10 atoms, 100 k-points, 800-point k-mesh for the density of states): 38 s on 16 vCPUs (Intel Xeon)."]}}